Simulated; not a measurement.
{"material": "amorphous SiO₂/largely crystalline HfO₂ with an oxide layer of 75% Na and 25% Ga", "family": "dipole layers between amorphous silica and largely crystalline hafnia", "design": {"dopant": "Ga", "codopant": "Na", "share": 75}, "added_cations_1e14_per_cm2": {"Ga": 1.81, "Na": 5.44}, "method": "Learned potentials made this structure. NEP89 quenched the two films, and PET-MAD relaxed them, and then, with every mass set to 25 u, melted the middle of the stack at 5000 K, held it at 3200 K for 4.5 ps, cooled it to 1400 K in 9 ps and then to 100 K, and relaxed it. r²SCAN at 500 eV (PAW, Γ point, dipole correction) then relaxed it for up to 12 steps, towards 0.12 eV/Å. Atoms tagged 0 stayed where the potentials put them, and those tagged 2 moved as one body. The undoped stacks' and crystalline oxides' values were calculated beforehand in the DFT code, with the same PAW files. A threshold shift is the vacuum step of a blank, which is the same stack with a layer of HfO₂, less this stack's.", "check_against_measurements": "This method missed its check: for six elements, differences between mean shifts were 0.32 V off, where 0.25 was allowed and predicting no change gives 0.44. That supports a large change's direction, and not its size. The other quantities are unchecked. No measured shift was compared for Ga. No measured shift was compared for Na.", "limits": "There is no silicon channel, gate metal or fixed charge, and the layer was put at the interface by hand. The potentials have no explicit long-range electrostatics. PET-MAD's energies favour large dipoles more than r²SCAN's do, so it probably exaggerates differences between layers. The slab's free faces can set its gap. The melt's height is fixed by an assumed volume for each oxide, which the added thickness mostly repeats.", "note": "This is one small glass. Its step scatters from glass to glass by 0.6 to 1.2 V, depending on the layer, so only the mean of many is a prediction. A state's shares are as the DFT code divides it among the atoms, and another division would give other shares.", "zero_of_the_shifts": "The blank only adds HfO₂ to HfO₂, which should shift nothing, yet its vacuum step lies 0.26 ± 0.05 V from that of the stack with no layer, for an unknown cause. So the zero of these shifts is unsure by about that much, and those from the blank were mostly more negative than the measured ones.", "threshold_shift_of_all_cells_V": {"mean": -1.174, "standard_error": 0.081, "cells": 125, "mean_from_the_stack_with_no_layer": -0.91}, "r2SCAN": {"vacuum_step_hafnia_less_silica_eV": -0.6, "slab_gap_eV": 3.418, "highest_filled_state_shares": {"O": 0.95, "Si": 0.04, "Hf": 0.0, "Ga": 0.0, "Na": 0.01}, "lowest_empty_state_shares": {"O": 0.49, "Si": 0.05, "Hf": 0.02, "Ga": 0.41, "Na": 0.04}, "threshold_shift_V": -1.262, "largest_force_left_eV_per_angstrom": 0.516, "dopants": {"Ga": {"effective_coordination_number": 3.69, "oxygen_bond_angstrom": 1.848, "share_of_its_oxygens_on_Si": 0.71, "share_of_its_oxygens_on_Hf": 0.43}, "Na": {"effective_coordination_number": 4.02, "oxygen_bond_angstrom": 2.431, "share_of_its_oxygens_on_Si": 0.85, "share_of_its_oxygens_on_Hf": 0.25}}, "Si_O_Si_bridges": 42, "oxygens_on_one_Si": 12, "O_O_bonds": 0}, "structure_from_the_learned_potentials": {"cell_angstrom": [10.5, 10.5, 28.0], "elements": "O O O O Si O Si O O O O O Si O O Si Si Si O Si Si O O O Si O Si O O Si O O O Si O O O O O Si Si O O Si O O O O O Si Si O O O O O O Si Si O Si O O O Si Si O O Si O O Si O Hf Hf O O O O O O O O O O O O Hf O O Hf Hf O O O Hf Hf O O Hf O Hf Hf O Hf Hf Hf Hf O O Hf O Hf O O O O O O O O O O Hf O O O O Hf Hf Hf Hf O O O O Hf O Hf O O Hf O O Ga O Na O O Ga O Na O Na Na O Na Na", "tags": "01001111001000010100011011110001001000001110110010001011111100011010110121211222221112211222122211121112112111222212111121112122211212222221211111111111111111", "positions_angstrom": [[7.958, 3.794, 7.69], [6.156, 8.419, 10.04], [5.118, 6.359, 5.39], [9.864, 5.05, 6.139], [2.833, 9.775, 9.605], [0.628, 2.876, 9.712], [6.695, 4.488, 13.967], [7.788, 9.376, 11.812], [9.252, 0.925, 7.841], [0.346, 1.408, 5.708], [4.174, 1.388, 13.625], [6.62, 9.999, 7.704], [1.799, 3.466, 8.652], [5.679, 4.941, 7.479], [5.818, 0.955, 5.531], [1.262, 8.33, 11.707], [1.825, 1.175, 6.386], [6.494, 8.456, 11.62], [1.164, 7.209, 6.597], [4.845, 2.131, 6.082], [5.746, 4.946, 5.846], [6.36, 3.668, 9.731], [6.503, 1.039, 12.29], [1.703, 10.051, 6.391], [1.067, 1.506, 10.573], [2.614, 8.932, 10.978], [8.485, 6.173, 12.186], [7.907, 4.758, 12.802], [5.318, 7.782, 7.719], [0.31, 5.913, 7.171], [3.46, 8.271, 6.045], [7.09, 4.831, 15.486], [8.858, 8.914, 8.87], [5.643, 9.071, 8.653], [2.116, 2.484, 16.874], [2.117, 8.838, 8.47], [7.311, 4.863, 5.381], [4.976, 3.59, 5.33], [1.847, 2.175, 7.674], [2.095, 8.552, 6.872], [9.536, 7.487, 9.53], [0.629, 9.454, 12.705], [8.127, 0.827, 10.209], [9.296, 1.217, 6.212], [9.73, 6.602, 13.065], [3.152, 3.762, 9.39], [4.357, 10.012, 8.971], [9.771, 6.56, 8.196], [8.738, 6.409, 10.552], [6.4, 3.652, 8.163], [5.002, 7.804, 6.12], [8.697, 2.614, 5.636], [0.277, 7.927, 10.456], [8.28, 0.032, 5.662], [0.064, 0.264, 10.04], [9.176, 0.851, 12.794], [5.37, 5.391, 13.57], [9.2, 0.038, 9.202], [7.934, 0.491, 11.812], [1.69, 7.029, 12.568], [6.719, 10.214, 6.066], [3.318, 1.574, 5.808], [5.481, 2.404, 7.592], [1.171, 1.864, 12.088], [10.142, 10.291, 13.735], [8.514, 4.124, 6.193], [2.468, 0.819, 9.938], [6.064, 8.851, 5.442], [5.732, 1.44, 13.726], [5.207, 8.541, 12.586], [1.253, 4.799, 7.903], [0.746, 6.353, 13.799], [6.291, 2.438, 20.847], [8.853, 9.434, 18.506], [7.756, 2.435, 22.239], [10.17, 9.391, 17.04], [2.322, 0.705, 18.657], [1.038, 5.938, 20.85], [1.038, 9.442, 20.846], [1.041, 2.441, 20.856], [9.014, 9.451, 20.649], [3.802, 7.692, 22.606], [7.629, 0.657, 18.795], [0.476, 0.597, 14.861], [2.378, 4.167, 18.828], [6.608, 4.183, 22.669], [3.765, 9.452, 20.65], [0.872, 0.699, 17.086], [10.129, 2.503, 16.986], [3.8, 4.19, 22.616], [5.178, 7.686, 21.14], [7.761, 5.935, 22.238], [10.179, 5.888, 17.029], [1.363, 7.69, 22.658], [9.016, 2.439, 20.657], [5.172, 0.688, 21.139], [6.172, 4.067, 17.172], [4.884, 9.501, 17.081], [9.031, 9.28, 14.33], [10.422, 0.691, 21.141], [4.885, 0.746, 18.983], [6.011, 7.808, 17.288], [3.408, 9.477, 18.483], [6.614, 7.686, 22.665], [3.561, 5.915, 18.494], [6.16, 0.755, 17.356], [7.761, 9.439, 22.235], [3.484, 2.433, 18.488], [10.15, 0.696, 18.886], [5.129, 5.982, 17.065], [2.51, 5.938, 22.235], [6.288, 9.437, 20.85], [2.509, 2.439, 22.244], [9.048, 4.19, 22.613], [2.227, 5.818, 16.945], [1.357, 0.688, 22.668], [4.882, 2.435, 16.978], [7.681, 4.385, 18.46], [0.907, 7.391, 15.034], [10.198, 4.162, 19.009], [9.048, 0.687, 22.614], [2.408, 7.694, 18.587], [4.918, 4.17, 18.937], [8.987, 5.952, 18.589], [6.605, 0.688, 22.664], [1.009, 4.81, 14.075], [3.799, 0.691, 22.612], [1.36, 4.192, 22.67], [10.426, 7.691, 21.137], [8.797, 2.428, 18.478], [0.987, 7.673, 17.01], [10.424, 4.187, 21.145], [7.674, 7.504, 18.351], [9.015, 5.941, 20.653], [9.053, 7.692, 22.606], [3.768, 5.936, 20.653], [2.51, 9.442, 22.234], [3.766, 2.443, 20.658], [5.173, 4.184, 21.144], [10.168, 7.703, 19.0], [6.289, 5.934, 20.854], [1.0, 4.189, 17.332], [4.901, 7.713, 19.002], [7.373, 2.37, 17.002], [7.448, 9.485, 15.07], [6.324, 2.941, 13.92], [2.734, 10.343, 14.361], [2.155, 9.507, 16.773], [6.387, 7.917, 15.166], [5.65, 7.141, 13.724], [7.422, 9.548, 16.923], [2.694, 3.14, 13.344], [6.373, 0.494, 14.946], [4.575, 2.08, 9.966], [4.614, 5.331, 9.682], [7.095, 7.063, 12.29], [10.315, 2.866, 13.772], [8.722, 3.426, 9.917]]}, "structure_after_r2SCAN": {"cell_angstrom": [10.5, 10.5, 28.0], "elements": "O O O O Si O Si O O O O O Si O O Si Si Si O Si Si O O O Si O Si O O Si O O O Si O O O O O Si Si O O Si O O O O O Si Si O O O O O O Si Si O Si O O O Si Si O O Si O O Si O Hf Hf O O O O O O O O O O O O Hf O O Hf Hf O O O Hf Hf O O Hf O Hf Hf O Hf Hf Hf Hf O O Hf O Hf O O O O O O O O O O Hf O O O O Hf Hf Hf Hf O O O O Hf O Hf O O Hf O O Ga O Na O O Ga O Na O Na Na O Na Na", "tags": "01001111001000010100011011110001001000001110110010001011111100011010110121211222221112211222122211121112112111222212111121112122211212222221211111111111111111", "positions_angstrom": [[7.958, 3.794, 7.69], [6.23, 8.483, 10.029], [5.118, 6.359, 5.39], [9.864, 5.05, 6.139], [2.829, 9.778, 9.594], [0.593, 2.885, 9.668], [6.423, 4.584, 13.388], [7.119, 9.686, 12.149], [9.252, 0.925, 7.841], [0.346, 1.408, 5.708], [4.002, 1.397, 13.149], [6.62, 9.999, 7.704], [1.799, 3.466, 8.652], [5.679, 4.941, 7.479], [5.818, 0.955, 5.531], [1.25, 8.296, 11.587], [1.825, 1.175, 6.386], [6.232, 8.461, 11.63], [1.164, 7.209, 6.597], [4.845, 2.131, 6.082], [5.746, 4.946, 5.846], [6.377, 3.659, 9.732], [6.376, 1.541, 11.876], [1.703, 10.051, 6.391], [0.994, 1.522, 10.548], [2.627, 8.882, 10.931], [8.368, 6.219, 12.017], [7.728, 4.735, 12.348], [5.318, 7.782, 7.719], [0.31, 5.913, 7.171], [3.46, 8.271, 6.045], [6.736, 5.281, 14.798], [8.858, 8.914, 8.87], [5.643, 9.071, 8.653], [1.987, 2.818, 16.176], [2.117, 8.838, 8.47], [7.311, 4.863, 5.381], [4.976, 3.59, 5.33], [1.847, 2.175, 7.674], [2.095, 8.552, 6.872], [9.507, 7.506, 9.468], [0.612, 9.515, 12.464], [7.91, 0.615, 10.054], [9.296, 1.217, 6.212], [9.616, 6.444, 12.955], [3.14, 3.728, 9.422], [4.357, 10.012, 8.971], [9.771, 6.56, 8.196], [8.642, 6.466, 10.427], [6.4, 3.652, 8.163], [5.002, 7.804, 6.12], [8.697, 2.614, 5.636], [0.266, 7.908, 10.36], [8.28, 0.032, 5.662], [-0.042, 0.31, 10.041], [8.993, 0.928, 12.512], [5.121, 5.404, 12.799], [9.148, 0.019, 9.162], [7.662, 0.63, 11.642], [1.57, 6.931, 12.406], [6.719, 10.214, 6.066], [3.318, 1.574, 5.808], [5.481, 2.404, 7.592], [1.007, 1.905, 12.06], [10.07, 10.406, 13.387], [8.514, 4.124, 6.193], [2.397, 0.794, 9.954], [6.064, 8.851, 5.442], [5.532, 1.628, 13.302], [4.837, 8.254, 12.366], [1.253, 4.799, 7.903], [0.609, 6.466, 13.704], [6.145, 2.818, 20.236], [8.682, 9.81, 17.932], [7.609, 2.815, 21.628], [10.034, 9.789, 16.533], [2.186, 1.098, 18.082], [0.891, 6.318, 20.239], [0.892, 9.822, 20.236], [0.894, 2.821, 20.245], [8.867, 9.831, 20.038], [3.656, 8.072, 21.995], [7.494, 1.044, 18.177], [0.369, 0.814, 14.45], [2.239, 4.532, 18.101], [6.462, 4.563, 22.058], [3.619, 9.832, 20.039], [0.736, 1.068, 16.551], [9.963, 2.868, 16.303], [3.654, 4.57, 22.005], [5.032, 8.066, 20.529], [7.614, 6.315, 21.627], [10.004, 6.283, 16.43], [1.217, 8.07, 22.048], [8.87, 2.819, 20.046], [5.026, 1.068, 20.528], [5.973, 4.423, 16.578], [4.747, 9.86, 16.495], [9.009, 9.364, 14.003], [10.276, 1.071, 20.53], [4.749, 1.114, 18.374], [5.888, 8.19, 16.779], [3.29, 9.868, 17.913], [6.467, 8.066, 22.054], [3.407, 6.297, 17.905], [6.038, 1.11, 16.755], [7.614, 9.82, 21.624], [3.318, 2.811, 17.866], [10.002, 1.131, 18.299], [4.948, 6.374, 16.43], [2.364, 6.318, 21.624], [6.141, 9.817, 20.239], [2.362, 2.819, 21.633], [8.902, 4.57, 22.002], [2.089, 6.301, 16.399], [1.21, 1.068, 22.057], [4.718, 2.784, 16.37], [7.514, 4.788, 17.795], [0.773, 7.756, 14.632], [10.045, 4.523, 18.361], [8.901, 1.067, 22.003], [2.276, 8.09, 18.117], [4.78, 4.548, 18.316], [8.844, 6.298, 17.998], [6.459, 1.068, 22.054], [0.832, 4.983, 14.344], [3.652, 1.071, 22.001], [1.213, 4.572, 22.06], [10.279, 8.071, 20.526], [8.678, 2.833, 17.851], [0.838, 8.08, 16.609], [10.278, 4.567, 20.534], [7.544, 7.883, 17.836], [8.869, 6.321, 20.042], [8.906, 8.072, 21.995], [3.621, 6.316, 20.042], [2.363, 9.823, 21.623], [3.619, 2.823, 20.047], [5.026, 4.564, 20.533], [10.041, 8.058, 18.4], [6.143, 6.314, 20.243], [0.862, 4.606, 16.525], [4.748, 8.077, 18.423], [7.219, 2.762, 16.39], [7.323, 9.658, 14.47], [5.976, 3.122, 13.7], [2.632, 10.254, 13.913], [2.025, 9.851, 16.249], [6.247, 8.138, 14.725], [5.402, 7.001, 13.63], [7.281, 9.871, 16.352], [2.412, 2.894, 13.669], [6.29, 0.714, 14.442], [4.562, 2.057, 10.027], [4.628, 5.092, 10.335], [7.106, 7.218, 12.27], [9.967, 2.911, 13.818], [8.735, 3.665, 9.927]]}, "run_times": ["melt and quench of 2 cells with the learned potential PET-MAD, 64 runs (158 atoms): 2,685 to 6,241 s each on 4 vCPUs (AMD EPYC, Intel Xeon).", "r²SCAN relaxation, 125 runs (158 atoms): 138 to 780 s each on 16 vCPUs (AMD EPYC, Intel Xeon).", "HSE06 single point, 4 runs (158 atoms): 514 to 1,085 s each on 16 vCPUs (AMD EPYC, Intel Xeon)."]}